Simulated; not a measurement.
{"series": "Ions by the loss of PF3 from Fe(CO)ₙ(PF3), in the gas", "what_changes": "the number of CO ligands, n", "about": "These values are gathered from the members' own records, and the series may have further members that aren't given here. A pair of members is compared in the methods that have both. The methods disagree on it if two put it in opposite orders, each by more than any stated margin, and it's otherwise too close to tell if one is within that margin. Signs are counted likewise. A percentage is null where the mean size is within the margin. Agreement between methods doesn't show that they're right.", "quantities": [{"quantity": "the threshold at 0 K of dissociative attachment, with the electron on what is lost, in eV", "methods_and_checks": ["A threshold is the least energy that an electron has to bring for the parts at rest, with no barrier or resonance calculated, and a negative one means that the step gives out energy. Single points in PySCF, in a triple-zeta basis with diffuse functions (quadruple zeta for CCSD(T)), on ωB97X-D3(BJ) structures, with a shared spin–orbit shift and, unless the value is vertical, zero-point energy. A member may never have been made. Each ion has the lowest form that any start reached. Other isomers weren't searched for, and may lie lower. Thresholds of attachment aren't checked against measurements."], "members": [{"member": "e⁻ + Fe(PF3) → Fe + PF3⁻", "note": "The methods disagree on the form of Fe(PF3): another is lower in ωB97M-V, by up to 0.23 eV. The methods disagree on the spin of Fe(PF3): the triplet is lower in ωB97M-V, by up to 0.07 eV. The relaxed Fe(PF3) is taken as the quintet in every method.", "PBE0-D3(BJ)": 0.48, "r²SCAN-D4": 0.96, "B2GP-PLYP-D3(BJ)": 0.43, "CCSD(T)": 0.29}, {"member": "e⁻ + Fe(CO)3(PF3) → Fe(CO)3 + PF3⁻", "note": "The methods disagree on the spin of Fe(CO)3(PF3): the singlet is lower in B2GP-PLYP-D3(BJ), by up to 0.17 eV. The relaxed Fe(CO)3(PF3) is taken as the triplet in every method. In the reference determinant of B2GP-PLYP-D3(BJ), Fe(CO)3(PF3) is a mixture of spins (⟨S²⟩ is 2.34, against 2.00 for a pure triplet), which makes B2GP-PLYP-D3(BJ) less sure. Its own record has more doubts.", "ωB97M-V": 1.65, "PBE0-D3(BJ)": 1.58, "r²SCAN-D4": 1.71, "B2GP-PLYP-D3(BJ)": 2.19}, {"member": "e⁻ + Fe(CO)4(PF3) → Fe(CO)4 + PF3⁻", "note": "The methods disagree on the spin of Fe(CO)4: the singlet is lower in B2GP-PLYP-D3(BJ), by up to 1.11 eV. The relaxed Fe(CO)4 is taken as the triplet in every method. The double hybrid lies 1.82 eV outside the other functionals' range for this value. Either side may be wrong, as where one determinant describes a species badly. Its own record has more doubts.", "ωB97M-V": 1.77, "PBE0-D3(BJ)": 1.75, "r²SCAN-D4": 1.94, "B2GP-PLYP-D3(BJ)": 3.76}]}, {"quantity": "the threshold at 0 K of dissociative ionisation, in eV", "methods_and_checks": ["A threshold is the least energy that an electron has to bring for the parts at rest, with no barrier or resonance calculated, and a negative one means that the step gives out energy. Single points in PySCF, in a triple-zeta basis with diffuse functions (quadruple zeta for CCSD(T)), on ωB97X-D3(BJ) structures, with a shared spin–orbit shift and, unless the value is vertical, zero-point energy. A member may never have been made. Each ion has the lowest form that any start reached. Other isomers weren't searched for, and may lie lower. The check that follows covers only the members that are marked as within it. On 16 measured thresholds of dissociative ionisation (of halomethanes, three hydrides and three carbonyls), ωB97M-V is off by a mean of 0.25 eV (2.1%), which passes the limit of 3% that was set beforehand, as do its trends."], "members": [{"member": "e⁻ + Fe(PF3) → Fe⁺ + PF3 + 2 e⁻", "note": "The methods disagree on the form of Fe(PF3): another is lower in ωB97M-V, by up to 0.23 eV. The methods disagree on the spin of Fe(PF3): the triplet is lower in ωB97M-V, by up to 0.07 eV. The relaxed Fe(PF3) is taken as the quintet in every method. Its own record has more doubts.", "ωB97M-V": 7.84, "PBE0-D3(BJ)": 7.94, "r²SCAN-D4": 8.53, "B2GP-PLYP-D3(BJ)": 7.89, "CCSD(T)": 7.72}, {"member": "e⁻ + Fe(CO)3(PF3) → Fe(CO)3⁺ + PF3 + 2 e⁻", "note": "The methods disagree on the spin of Fe(CO)3(PF3): the singlet is lower in B2GP-PLYP-D3(BJ), by up to 0.17 eV. The relaxed Fe(CO)3(PF3) is taken as the triplet in every method. ωB97M-V lies 0.51 eV outside the other functionals' range for this value, so the main value is unsure. In smaller compounds of transition metals where it did so, CCSD(T) usually lay towards the others. Its own record has more doubts.", "ωB97M-V": 7.91, "PBE0-D3(BJ)": 8.42, "r²SCAN-D4": 9.37, "B2GP-PLYP-D3(BJ)": 9.16}, {"member": "e⁻ + Fe(CO)4(PF3) → Fe(CO)4⁺ + PF3 + 2 e⁻", "note": "The methods disagree on the spin of Fe(CO)4⁺: the quartet is lower in ωB97M-V, by up to 0.05 eV. The relaxed Fe(CO)4⁺ is taken as the doublet in every method. ωB97M-V lies 0.48 eV outside the other functionals' range for this value, so the main value is unsure. In smaller compounds of transition metals where it did so, CCSD(T) usually lay towards the others. Its own record has more doubts.", "ωB97M-V": 8.36, "PBE0-D3(BJ)": 8.84, "r²SCAN-D4": 9.52, "B2GP-PLYP-D3(BJ)": 10.98}], "agreement": {"margin": 0.05, "all methods": {"on_each_member's_sign": {"agree": 3, "disagree": 0}, "on_each_pair's_order": {"agree": 3, "disagree": 0}}, "PBE0-D3(BJ) against ωB97M-V": {"on_each_member's_sign": {"agree": 3, "disagree": 0}, "on_each_pair's_order": {"agree": 3, "disagree": 0}, "mean_difference": 0.363, "mean_absolute_difference_as_percent_of_the_mean_size": 4.5, "mean_absolute_difference_in_changes_between_members_as_percent_of_their_mean_size": 78.8}, "r²SCAN-D4 against ωB97M-V": {"on_each_member's_sign": {"agree": 3, "disagree": 0}, "on_each_pair's_order": {"agree": 3, "disagree": 0}, "mean_difference": 1.1, "mean_absolute_difference_as_percent_of_the_mean_size": 13.7, "mean_absolute_difference_in_changes_between_members_as_percent_of_their_mean_size": 148.1}, "B2GP-PLYP-D3(BJ) against ωB97M-V": {"on_each_member's_sign": {"agree": 3, "disagree": 0}, "on_each_pair's_order": {"agree": 3, "disagree": 0}, "mean_difference": 1.31, "mean_absolute_difference_as_percent_of_the_mean_size": 16.3, "mean_absolute_difference_in_changes_between_members_as_percent_of_their_mean_size": 494.2}}}, {"quantity": "the threshold at 0 K of dissociative attachment, with the electron on what remains, in eV", "methods_and_checks": ["A threshold is the least energy that an electron has to bring for the parts at rest, with no barrier or resonance calculated, and a negative one means that the step gives out energy. Single points in PySCF, in a triple-zeta basis with diffuse functions (quadruple zeta for CCSD(T)), on ωB97X-D3(BJ) structures, with a shared spin–orbit shift and, unless the value is vertical, zero-point energy. A member may never have been made. Each ion has the lowest form that any start reached. Other isomers weren't searched for, and may lie lower. Thresholds of attachment aren't checked against measurements."], "members": [{"member": "e⁻ + Fe(PF3) → Fe⁻ + PF3", "note": "The methods disagree on the form of Fe(PF3): another is lower in ωB97M-V, by up to 0.23 eV. The methods disagree on the spin of Fe(PF3): the triplet is lower in ωB97M-V, by up to 0.07 eV. The relaxed Fe(PF3) is taken as the quintet in every method.", "PBE0-D3(BJ)": 0.04, "r²SCAN-D4": 0.33, "B2GP-PLYP-D3(BJ)": 0.03, "CCSD(T)": -0.08}, {"member": "e⁻ + Fe(CO)3(PF3) → Fe(CO)3⁻ + PF3", "note": "The methods disagree on the spin of Fe(CO)3(PF3): the singlet is lower in B2GP-PLYP-D3(BJ), by up to 0.17 eV. The relaxed Fe(CO)3(PF3) is taken as the triplet in every method. The methods disagree on the spin of Fe(CO)3⁻: the quartet is lower in B2GP-PLYP-D3(BJ), by up to 0.21 eV. The relaxed Fe(CO)3⁻ is taken as the doublet in every method. Its own record has more doubts.", "ωB97M-V": -0.06, "PBE0-D3(BJ)": -0.2, "r²SCAN-D4": -0.38, "B2GP-PLYP-D3(BJ)": 0.37}, {"member": "e⁻ + Fe(CO)4(PF3) → Fe(CO)4⁻ + PF3", "note": "The double hybrid lies 1.86 eV outside the other functionals' range for this value. Either side may be wrong, as where one determinant describes a species badly. In the reference determinant of B2GP-PLYP-D3(BJ), Fe(CO)4⁻ is a mixture of spins (⟨S²⟩ is 1.73, against 0.75 for a pure doublet), which makes B2GP-PLYP-D3(BJ) less sure.", "ωB97M-V": -0.52, "PBE0-D3(BJ)": -0.64, "r²SCAN-D4": -0.81, "B2GP-PLYP-D3(BJ)": 1.34}]}]}